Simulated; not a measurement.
{"formula": "SrZrSiO5", "space_group": "C2/c", "property": "Seebeck coefficient against doping and temperature", "of": {"carriers": "holes"}, "method": {"name": "Boltzmann equation at a constant relaxation time, on r²SCAN's bands with spin–orbit coupling", "program": "The DFT code and BoltzTraP2 26.3.1", "known_error": "In our only tests with gaps over 1 eV in r²SCAN, on three oxides and TiCoSb, whose gaps reach 2.2 eV, it fell short of all 14 measured coefficients, typically by a third."}, "notes": ["BoltzTraP2 interpolated the bands from 453 k-points that symmetry leaves distinct, and misses further points near the edges by about 2 meV.", "Each mass is that of one parabolic band with as many holes and the same conductivity or Seebeck coefficient.", "While one sign of carrier conducts, the coefficient depends on how the relaxation time changes with energy, and not on its length. The second set of values has scattering in proportion to the density of states, which in doped crystals missed measurements by more, nearly always falling short, and sometimes had the wrong sign.", "Doping only moves the Fermi level in the static crystal's bands, which is crude at 10²¹ per cm³. Phonon drag and polarons are left out, and whether the crystal can be so doped or so heated isn't calculated.", "The remaining notes are on the crystal's structure and ground state.", "The gap in r²SCAN is typically 20 to 30% too narrow, by our tests."], "caution": "Some of these results are doubtful; see the notes after them.", "structure": {"cell": {"a": 6.883, "b": 9.187, "c": 7.451, "beta": 113.41}, "sites": [["Sr", "4e", 0, 0.3348, 0.25], ["Zr", "4a", 0, 0, 0], ["Si", "4e", 0, 0.683, 0.25], ["O", "4e", 0, 0.078, 0.25], ["O", "8f", 0.0968, 0.2138, 0.6245], ["O", "8f", 0.1792, 0.4264, 0.9017]], "relaxed_in": "r²SCAN", "starting_structure": "a calculated one from the Alexandria database"}, "values": {"net_doping_per_cm3": [1e+18, 1e+19, 1e+20, 1e+21], "seebeck_coefficient_microvolt_per_K": {"300 K": [722, 524, 324, 121], "600 K": [772, 574, 376, 177], "900 K": [808, 609, 411, 213]}, "seebeck_coefficient_with_scattering_by_density_of_states_microvolt_per_K": {"300 K": [716, 518, 319, 110], "600 K": [751, 553, 354, 150], "900 K": [780, 582, 383, 183]}, "seebeck_coefficient_by_axis_microvolt_per_K": {"best conducting": {"300 K": [719, 520, 321, 114], "600 K": [761, 563, 364, 164], "900 K": [793, 594, 396, 196]}, "second": {"300 K": [842, 644, 449, 268], "600 K": [897, 699, 500, 292], "900 K": [901, 703, 504, 300]}, "third": {"300 K": [811, 613, 418, 233], "600 K": [879, 681, 482, 279], "900 K": [901, 703, 504, 303]}}, "conductivity_over_relaxation_time_1e18_per_ohm_m_s": {"300 K": [0.019, 0.19, 1.9, 17], "600 K": [0.014, 0.14, 1.4, 12], "900 K": [0.01, 0.1, 1.0, 9.2]}, "conductivity_over_relaxation_time_by_axis_1e18_per_ohm_m_s": {"best conducting": {"300 K": [0.055, 0.55, 5.5, 49], "600 K": [0.038, 0.38, 3.8, 33], "900 K": [0.026, 0.26, 2.6, 23]}, "second": {"300 K": [0.0012, 0.012, 0.12, 1.6], "600 K": [0.0026, 0.026, 0.26, 3.0], "900 K": [0.0031, 0.031, 0.32, 3.3]}, "third": {"300 K": [0.00054, 0.0054, 0.054, 0.67], "600 K": [0.00092, 0.0092, 0.093, 1.0], "900 K": [0.0011, 0.011, 0.11, 1.1]}}, "fermi_level_below_the_valence_band_top_eV": {"300 K": [-0.17, -0.11, -0.05, 0.03], "600 K": [-0.38, -0.26, -0.14, -0.01], "900 K": [-0.61, -0.43, -0.25, -0.06]}, "conductivity_mass_in_electron_masses": {"300 K": [1.5, 1.5, 1.5, 1.6], "600 K": [2.0, 2.0, 2.0, 2.3], "900 K": [2.8, 2.8, 2.8, 3.1]}, "seebeck_mass_in_electron_masses": {"300 K": [5.9, 5.9, 5.7, 4.5], "600 K": [4.3, 4.3, 4.3, 3.9], "900 K": [3.8, 3.8, 3.8, 3.6]}, "highest_power_factor_over_relaxation_time_1e10_W_per_m_K2_s": {"300 K": 30, "600 K": 39, "900 K": 42}, "doping_at_that_power_factor_per_cm3": {"300 K": 5e+20, "600 K": 9e+20, "900 K": 1e+21}, "seebeck_coefficient_at_that_power_factor_microvolt_per_K": {"300 K": 189, "600 K": 190, "900 K": 213}, "gap_of_these_bands_eV": 4.93}, "ground_state": {"method": "r²SCAN", "program": "dft", "energy_above_hull_meV_per_atom": 18, "magnetic_order": "none"}, "notes_on_the_results": {"notes": ["The bands have a gap of 4.93 eV, against a gap of 4.94 eV without spin–orbit coupling.", "Within 0.3 eV of their top, the valence bands have maxima at the zone-boundary point k = (0.5, 0.5, 0) (one valley), at a point near k = (0.39, 0, −0.1) (2 valleys, 0.07 eV lower), at the zone-boundary point k = (0, 0, 0.5) (one valley, 0.19 eV lower), at the zone-boundary point k = (0, 1, 0) (one valley, 0.27 eV lower) and further off at other points. Here k is in the reciprocal axes of the conventional cell. Valleys with a barrier of under 15 meV between them count as one.", "The values without an axis are for grains of all orientations side by side. In so low a symmetry the axes are the conductivity's principal ones, which are found anew at each doping and temperature. It can conduct under 5% as well along the second and along the third as it does at best, so the coefficient there is of little use.", "The highest power factor is sought among the dopings of 10¹⁷ to 10²¹ per cm³ that give the coefficient the carriers' own sign, and leave the Fermi level within 0.5 eV of the gap. At 900 K it is still rising at one of those limits."]}, "run_times": {"this_property": ["r²SCAN+SOC single point with band energies, 3 runs (16 atoms, 45 k-points): from 19 s (bands at 54 k-points) to 73 s (bands at 262 k-points) on 16 vCPUs (AMD EPYC), summing to 2.3 min.", "BoltzTraP2, band interpolation and Boltzmann transport (16 atoms, 16 bands, 453 irreducible k-points): 7 s on 4 vCPUs (Intel Xeon).", "BoltzTraP2, band interpolation and search for valleys (16 atoms, 16 bands, 453 irreducible k-points): 4 s on 4 vCPUs (Intel Xeon).", "Together these used 38 vCPU-minutes."]}}